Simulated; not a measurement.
{"material": "amorphous SiO₂/largely crystalline HfO₂ with an oxide layer of 75% Pb and 25% Th", "family": "dipole layers between amorphous silica and largely crystalline hafnia", "design": {"dopant": "Pb", "codopant": "Th", "share": 25}, "added_cations_1e14_per_cm2": {"Pb": 5.44, "Th": 1.81}, "method": "Learned potentials made this structure. NEP89 quenched the two films, and PET-MAD relaxed them, and then, with every mass set to 25 u, melted the middle of the stack at 5000 K, held it at 3200 K for 4.5 ps, cooled it to 1400 K in 9 ps and then to 100 K, and relaxed it. r²SCAN at 500 eV (PAW, Γ point, dipole correction) then relaxed it for up to 12 steps, towards 0.12 eV/Å. Atoms tagged 0 stayed where the potentials put them, and those tagged 2 moved as one body. The undoped stacks' and crystalline oxides' values were calculated beforehand in the DFT code, with the same PAW files. A threshold shift is the vacuum step of a blank, which is the same stack with a layer of HfO₂, less this stack's.", "check_against_measurements": "This method missed its check: for six elements, differences between mean shifts were 0.32 V off, where 0.25 was allowed and predicting no change gives 0.44. That supports a large change's direction, and not its size. The other quantities are unchecked. No measured shift was compared for Pb. No measured shift was compared for Th.", "limits": "There is no silicon channel, gate metal or fixed charge, and the layer was put at the interface by hand. The potentials have no explicit long-range electrostatics. PET-MAD's energies favour large dipoles more than r²SCAN's do, so it probably exaggerates differences between layers. The slab's free faces can set its gap. The melt's height is fixed by an assumed volume for each oxide, which the added thickness mostly repeats.", "note": "This is one small glass. Its step scatters from glass to glass by 0.6 to 1.2 V, depending on the layer, so only the mean of many is a prediction. A state's shares are as the DFT code divides it among the atoms, and another division would give other shares.", "zero_of_the_shifts": "The blank only adds HfO₂ to HfO₂, which should shift nothing, yet its vacuum step lies 0.26 ± 0.05 V from that of the stack with no layer, for an unknown cause. So the zero of these shifts is unsure by about that much, and those from the blank were mostly more negative than the measured ones.", "threshold_shift_of_all_cells_V": {"mean": -0.705, "standard_error": 0.078, "cells": 128, "mean_from_the_stack_with_no_layer": -0.44}, "r2SCAN": {"vacuum_step_hafnia_less_silica_eV": -1.987, "slab_gap_eV": 2.619, "highest_filled_state_shares": {"O": 0.94, "Si": 0.0, "Hf": 0.06, "Pb": 0.0, "Th": 0.0}, "lowest_empty_state_shares": {"O": 0.42, "Si": 0.01, "Hf": 0.08, "Pb": 0.47, "Th": 0.02}, "threshold_shift_V": 0.896, "largest_force_left_eV_per_angstrom": 0.09, "dopants": {"Pb": {"effective_coordination_number": 3.53, "oxygen_bond_angstrom": 2.347, "share_of_its_oxygens_on_Si": 0.5, "share_of_its_oxygens_on_Hf": 0.55}, "Th": {"effective_coordination_number": 5.26, "oxygen_bond_angstrom": 2.338, "share_of_its_oxygens_on_Si": 0.5, "share_of_its_oxygens_on_Hf": 0.5}}, "Si_O_Si_bridges": 41, "oxygens_on_one_Si": 14, "O_O_bonds": 0}, "structure_from_the_learned_potentials": {"cell_angstrom": [10.5, 10.5, 30.0], "elements": "O O O Si O O Si Si O O O O O O Si O O Si Si O O O Si O O Si Si Si Si O O O Si Si O O O O O O O O O Si O Si O O O O O O Si Si Si O Si O Si O Si O O Si O Si Si O O O O O O O Hf Hf O O O Hf O O O Hf O Hf Hf O O O O Hf O Hf O O Hf O Hf O Hf O O Hf O Hf O O O O O O Hf O O O O Hf Hf Hf O O O O O Hf O Hf O O O Hf Hf Hf O O Hf O Hf O O O O O O Pb Pb O Pb O O O O Pb O Pb Th Th O Pb O O", "tags": "010101000100110001111001111100000010100001110011001100111000000011110011212111122111122221111111211112222122122221112211222111121211211221221121111111111111111111", "positions_angstrom": [[1.491, 1.993, 8.949], [2.468, 3.501, 10.799], [9.067, 2.102, 5.443], [6.619, 9.137, 10.745], [9.126, 8.83, 7.601], [4.004, 7.004, 12.867], [10.117, 4.784, 8.325], [3.852, 3.66, 6.612], [1.049, 8.034, 7.667], [5.36, 8.568, 9.991], [8.272, 7.332, 5.6], [5.706, 0.946, 8.17], [7.238, 1.945, 10.147], [0.32, 10.176, 8.922], [5.2, 6.271, 7.227], [8.322, 10.027, 5.405], [3.523, 3.583, 8.172], [0.574, 0.984, 9.788], [2.899, 8.001, 12.129], [9.323, 6.236, 11.947], [1.406, 7.578, 12.534], [2.605, 4.09, 5.7], [10.39, 8.672, 8.603], [1.176, 0.47, 11.196], [8.579, 3.674, 11.638], [8.534, 2.102, 11.154], [9.158, 1.144, 16.584], [9.76, 4.751, 11.453], [1.323, 4.971, 6.074], [8.034, 4.657, 5.797], [4.728, 7.453, 6.221], [4.507, 6.543, 8.674], [7.152, 0.854, 8.921], [3.943, 8.838, 6.517], [2.987, 7.831, 10.514], [4.949, 4.838, 6.522], [10.173, 4.818, 9.906], [9.481, 3.463, 7.621], [6.614, 1.457, 5.724], [8.233, 0.871, 7.702], [0.058, 4.29, 5.335], [7.48, 9.964, 9.667], [3.011, 9.533, 12.681], [4.056, 7.954, 9.316], [1.112, 4.947, 7.702], [1.286, 8.006, 6.055], [9.761, 1.844, 10.145], [3.913, 1.537, 9.952], [4.82, 10.1, 6.09], [6.773, 6.34, 7.488], [0.558, 4.405, 12.377], [10.007, 7.907, 9.983], [9.26, 3.594, 6.004], [5.319, 1.043, 6.58], [2.919, 2.658, 9.419], [3.092, 4.495, 13.089], [1.975, 3.568, 12.337], [9.29, 6.03, 7.685], [9.034, 8.709, 5.976], [0.013, 8.662, 5.327], [8.076, 6.075, 6.604], [2.578, 8.879, 5.666], [1.52, 6.485, 5.577], [8.101, 0.973, 6.079], [6.085, 10.048, 11.968], [3.746, 5.744, 13.866], [9.193, 7.77, 11.378], [2.686, 6.144, 15.066], [3.565, 8.89, 8.096], [4.25, 2.17, 6.184], [8.705, 1.14, 12.447], [9.183, 10.459, 17.813], [6.943, 5.457, 23.967], [7.011, 3.838, 17.013], [4.231, 5.694, 24.067], [4.925, 9.057, 20.423], [8.518, 4.975, 14.688], [2.335, 4.175, 20.704], [7.756, 5.867, 18.834], [4.348, 1.792, 24.106], [8.255, 0.343, 24.109], [9.596, 8.815, 12.547], [10.383, 7.47, 20.105], [5.829, 2.509, 16.068], [9.88, 2.56, 16.746], [7.012, 7.385, 23.28], [1.449, 3.65, 22.498], [5.309, 7.407, 24.5], [0.029, 3.575, 24.086], [7.128, 6.766, 16.356], [9.862, 0.241, 15.412], [6.66, 3.883, 19.101], [2.412, 2.16, 18.638], [10.418, 8.998, 16.653], [8.23, 1.432, 21.866], [1.57, 4.318, 16.804], [9.605, 9.165, 23.902], [2.632, 5.58, 18.618], [3.911, 5.525, 20.23], [4.028, 3.374, 16.333], [1.45, 3.931, 18.85], [8.072, 8.143, 24.673], [8.358, 6.267, 22.136], [9.221, 5.194, 23.66], [5.738, 2.041, 22.673], [3.542, 5.311, 16.755], [2.762, 2.201, 23.025], [4.941, 5.481, 22.252], [1.239, 10.304, 20.626], [2.377, 5.107, 23.504], [3.026, 0.084, 24.266], [8.53, 9.098, 22.192], [6.433, 3.963, 22.518], [10.098, 4.53, 19.136], [3.526, 9.648, 21.873], [5.178, 7.117, 20.031], [10.304, 6.854, 24.146], [4.22, 9.021, 23.736], [6.156, 7.034, 18.008], [4.13, 1.47, 19.316], [4.678, 3.742, 24.581], [5.539, 0.102, 24.226], [8.066, 3.381, 23.565], [9.806, 7.192, 16.648], [6.386, 8.965, 18.62], [9.212, 5.911, 20.354], [4.309, 7.278, 17.088], [9.432, 1.886, 23.443], [5.832, 0.379, 20.306], [0.253, 0.437, 24.054], [4.886, 3.274, 20.015], [7.168, 0.405, 18.504], [6.875, 0.201, 22.601], [1.525, 8.6, 19.892], [7.426, 4.338, 20.865], [2.924, 7.435, 23.962], [1.734, 0.305, 22.533], [2.573, 7.097, 20.953], [1.341, 6.912, 22.755], [5.846, 8.856, 22.333], [0.473, 1.973, 21.981], [0.087, 5.246, 21.974], [0.883, 8.881, 22.869], [7.506, 1.155, 16.516], [7.59, 2.166, 19.112], [4.252, 1.067, 12.054], [3.401, 9.214, 16.719], [1.458, 8.829, 17.884], [7.324, 0.014, 13.787], [5.292, 1.265, 17.734], [5.035, 5.347, 14.764], [1.775, 2.241, 13.275], [5.11, 5.199, 18.379], [0.499, 6.527, 14.211], [1.117, 8.869, 15.097], [6.976, 6.438, 14.132], [0.729, 10.226, 13.138], [8.982, 5.045, 16.717], [7.584, 7.926, 11.216], [1.854, 2.333, 15.839], [5.896, 1.728, 14.338], [3.578, 9.853, 19.154]]}, "structure_after_r2SCAN": {"cell_angstrom": [10.5, 10.5, 30.0], "elements": "O O O Si O O Si Si O O O O O O Si O O Si Si O O O Si O O Si Si Si Si O O O Si Si O O O O O O O O O Si O Si O O O O O O Si Si Si O Si O Si O Si O O Si O Si Si O O O O O O O Hf Hf O O O Hf O O O Hf O Hf Hf O O O O Hf O Hf O O Hf O Hf O Hf O O Hf O Hf O O O O O O Hf O O O O Hf Hf Hf O O O O O Hf O Hf O O O Hf Hf Hf O O Hf O Hf O O O O O O Pb Pb O Pb O O O O Pb O Pb Th Th O Pb O O", "tags": "010101000100110001111001111100000010100001110011001100111000000011110011212111122111122221111111211112222122122221112211222111121211211221221121111111111111111111", "positions_angstrom": [[1.491, 1.993, 8.949], [2.5, 3.52, 10.765], [9.067, 2.102, 5.443], [6.62, 9.126, 10.744], [9.126, 8.83, 7.601], [4.032, 7.095, 12.782], [10.117, 4.784, 8.325], [3.852, 3.66, 6.612], [1.049, 8.034, 7.667], [5.318, 8.553, 10.054], [8.272, 7.332, 5.6], [5.706, 0.946, 8.17], [7.239, 1.94, 10.156], [0.307, 10.187, 8.896], [5.2, 6.271, 7.227], [8.322, 10.027, 5.405], [3.523, 3.583, 8.172], [0.562, 0.988, 9.767], [2.962, 8.136, 12.072], [9.372, 6.259, 11.943], [1.45, 7.851, 12.552], [2.605, 4.09, 5.7], [10.39, 8.672, 8.603], [1.166, 0.476, 11.171], [8.598, 3.691, 11.633], [8.546, 2.118, 11.149], [9.258, 1.22, 16.512], [9.784, 4.765, 11.451], [1.323, 4.971, 6.074], [8.034, 4.657, 5.797], [4.728, 7.453, 6.221], [4.507, 6.543, 8.674], [7.152, 0.854, 8.921], [3.943, 8.838, 6.517], [2.937, 7.855, 10.474], [4.949, 4.838, 6.522], [10.188, 4.824, 9.904], [9.481, 3.463, 7.621], [6.614, 1.457, 5.724], [8.233, 0.871, 7.702], [0.058, 4.29, 5.335], [7.453, 9.947, 9.643], [3.146, 9.664, 12.592], [4.045, 7.953, 9.311], [1.112, 4.947, 7.702], [1.286, 8.006, 6.055], [9.759, 1.861, 10.126], [3.907, 1.516, 9.92], [4.82, 10.1, 6.09], [6.773, 6.34, 7.488], [0.597, 4.428, 12.357], [10.026, 7.937, 10.001], [9.26, 3.594, 6.004], [5.319, 1.043, 6.58], [2.923, 2.65, 9.402], [3.14, 4.58, 13.014], [2.03, 3.616, 12.301], [9.29, 6.03, 7.685], [9.034, 8.709, 5.976], [0.013, 8.662, 5.327], [8.076, 6.075, 6.604], [2.578, 8.879, 5.666], [1.52, 6.485, 5.577], [8.101, 0.973, 6.079], [6.146, 10.052, 11.974], [3.82, 5.825, 13.776], [9.197, 7.795, 11.385], [2.778, 6.236, 14.983], [3.565, 8.89, 8.096], [4.25, 2.17, 6.184], [8.734, 1.168, 12.439], [9.304, 10.564, 17.76], [7.015, 5.585, 23.869], [7.1, 3.925, 16.924], [4.303, 5.822, 23.969], [5.018, 9.176, 20.321], [8.649, 5.094, 14.604], [2.399, 4.276, 20.597], [7.844, 5.983, 18.754], [4.42, 1.92, 24.008], [8.327, 0.471, 24.011], [9.57, 8.822, 12.582], [10.466, 7.611, 20.036], [5.935, 2.578, 16.001], [9.973, 2.643, 16.649], [7.085, 7.513, 23.182], [1.521, 3.778, 22.399], [5.382, 7.535, 24.402], [0.101, 3.702, 23.988], [7.226, 6.84, 16.292], [9.941, 0.3, 15.34], [6.746, 3.989, 19.027], [2.52, 2.269, 18.519], [10.525, 9.094, 16.61], [8.309, 1.55, 21.766], [1.658, 4.419, 16.699], [9.678, 9.293, 23.804], [2.725, 5.662, 18.513], [3.978, 5.628, 20.128], [4.128, 3.45, 16.239], [1.53, 4.029, 18.736], [8.144, 8.271, 24.575], [8.43, 6.395, 22.038], [9.293, 5.322, 23.562], [5.81, 2.169, 22.575], [3.64, 5.391, 16.655], [2.834, 2.329, 22.926], [5.014, 5.609, 22.154], [1.306, 10.477, 20.529], [2.449, 5.235, 23.406], [3.098, 0.211, 24.168], [8.602, 9.226, 22.093], [6.505, 4.091, 22.42], [10.198, 4.688, 19.018], [3.576, 9.733, 21.77], [5.221, 7.234, 19.925], [10.376, 6.982, 24.048], [4.293, 9.149, 23.638], [6.232, 7.148, 17.924], [4.211, 1.57, 19.231], [4.75, 3.87, 24.483], [5.611, 0.23, 24.128], [8.138, 3.509, 23.467], [9.931, 7.294, 16.481], [6.479, 9.075, 18.554], [9.307, 6.044, 20.264], [4.403, 7.369, 16.975], [9.505, 2.014, 23.345], [5.927, 0.501, 20.235], [0.326, 0.565, 23.956], [4.979, 3.382, 19.94], [7.281, 0.518, 18.459], [6.947, 0.329, 22.502], [1.626, 8.756, 19.849], [7.512, 4.45, 20.782], [2.996, 7.563, 23.864], [1.807, 0.433, 22.435], [2.627, 7.178, 20.871], [1.413, 7.04, 22.657], [5.918, 8.984, 22.235], [0.54, 2.112, 21.895], [0.155, 5.366, 21.878], [0.955, 9.009, 22.771], [7.608, 1.228, 16.455], [7.698, 2.288, 19.028], [4.359, 1.159, 12.012], [3.435, 9.29, 16.548], [1.543, 8.926, 17.859], [7.383, 0.028, 13.776], [5.39, 1.36, 17.665], [5.121, 5.419, 14.645], [1.866, 2.29, 13.242], [5.202, 5.307, 18.287], [0.575, 6.598, 14.15], [1.334, 9.012, 15.134], [7.061, 6.545, 14.064], [0.792, 10.24, 13.107], [9.053, 5.141, 16.645], [7.589, 7.901, 11.178], [1.966, 2.407, 15.758], [6.01, 1.795, 14.28], [3.656, 9.984, 19.097]]}, "run_times": ["melt and quench of 2 cells with the learned potential PET-MAD, 64 runs (162 atoms): 2,107 to 6,017 s each on 4 vCPUs (AMD EPYC, Intel Xeon).", "r²SCAN relaxation, 128 runs (162 atoms): 150 to 1,161 s each on 16 vCPUs (AMD EPYC, Intel Xeon).", "HSE06 single point, 4 runs (162 atoms): 513 to 1,019 s each on 16 vCPUs (AMD EPYC, Intel Xeon)."]}